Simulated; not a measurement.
{"formula": "Hf2Bi", "space_group": "C2/m", "property": "Bader charges", "method": {"name": "r²SCAN, with Bader's analysis of the density", "program": "our DFT code", "known_error": "In our tests on over 100 crystals, our DFT code's and VASP's mean charges of an element differed by 0.01 e in the median, and by about 0.3 e at most, in perchlorates, where our DFT code's match a calculation with all the electrons."}, "notes": ["Sites are numbered by element in the order of the structure's list, and are given only where an element's atoms differ by 0.05 e or more.", "A Bader charge is not an oxidation state: in a salt it's usually smaller, and in an alloy it also counts how the atoms share the space.", "Our own script averages the atoms' charges, and gives any maximum of the density on a bond between two like atoms of a non-metal or metalloid to those atoms.", "Electrons between the atoms, as in an electride, count as an atom's unless the density has a maximum there.", "The values leave out spin–orbit coupling."], "caution": "The crystal's structure or ground state is in some doubt; see the notes after the results.", "values": {"mean_charges_e": {"Hf": 0.61, "Bi": -1.22}, "charges_of_unlike_sites_e": {"Hf1": 0.73, "Hf2": 0.49}, "mean_basin_volumes_Å3": {"Hf": 20.0, "Bi": 30.5}}, "structure": {"cell": {"a": 10.91, "b": 3.846, "c": 7.365, "beta": 114.24}, "sites": [["Hf", "4i", 0.0191, 0, 0.2752], ["Hf", "4i", 0.3495, 0, 0.9485], ["Bi", "4i", 0.3294, 0, 0.3648]], "relaxed_in": "r²SCAN", "starting_structure": "a calculated one from the Materials Project"}, "ground_state": {"method": "r²SCAN", "program": "our DFT code", "energy_above_hull_meV_per_atom": 0, "magnetic_order": "none"}, "notes_on_the_results": {"notes": ["The remaining notes are on the crystal's structure and ground state.", "Learned potentials relaxed some other structures of this formula and put them higher, and DFT didn't calculate them, so one may still be lower."]}, "run_times": {"this_property": ["Our DFT code, r²SCAN single point with Bader charges (6 atoms, 756 k-points): 18 s on 16 vCPUs (AMD EPYC)."]}}